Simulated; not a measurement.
{"material": "amorphous Ge₂₅Se₇₀S₅", "nominal_atomic_percent": {"Ge": 25.0, "S": 5.0, "Se": 70.0}, "how_its_cells_were_made": "A learned potential (a NEP) cooled 6 melts of about 100 atoms (starting temperature 1200 K) at 0.7 K/ps, under 0.3 GPa, and another, PET-MAD, annealed them. VASP, in r²SCAN+rVV10 without spin, then relaxed each glass's atoms and volume at 0 K. The melts were cooled under a load, which was chosen to bring six trial glasses near their measured densities. So fast a quench leaves more disorder than a real glass has, and the composition may really crystallise or unmix.", "cell": "Number 5 of 6. One cell's values scatter about the glass's.", "atoms_in_the_cell": {"Ge": 25, "S": 5, "Se": 70}, "structure": {"method": "A learned potential's quench, last relaxed in r²SCAN+rVV10 by our DFT code.", "cubic_cell_side_angstrom": 14.63, "positions_angstrom": {"Ge": [[10.56, 8.11, 3.42], [7.6, 7.12, 13.15], [9.22, 6.97, 6.59], [3.99, 4.05, 4.68], [9.96, 13.58, 12.24], [12.92, 13.87, 14.37], [13.86, 2.69, 14.6], [4.33, 10.74, 11.65], [14.26, 13.01, 5.85], [8.27, 5.96, 1.67], [1.83, 3.44, 1.91], [4.49, 11.54, 0.68], [4.63, 2.44, 11.36], [12.82, 10.59, 4.68], [13.71, 5.86, 9.58], [7.75, 1.18, 11.51], [14.52, 8.74, 9.87], [5.15, 8.01, 10.44], [4.99, 11.56, 4.14], [8.32, 14.34, 4.82], [10.19, 3.5, 6.49], [5.75, 0.94, 5.89], [2.25, 3.33, 12.99], [0.85, 11.66, 10.26], [1.09, 12.55, 0.09]], "S": [[8.45, 0.13, 13.36], [0.76, 6.85, 10.69], [6.68, 3.03, 12.04], [10.3, 6.01, 2.71], [0.86, 1.62, 1.05]], "Se": [[3.09, 13.45, 0.98], [2.78, 4.76, 0.17], [14.4, 4.0, 8.2], [14.26, 13.55, 9.48], [4.05, 6.86, 8.67], [11.18, 0.25, 10.66], [6.73, 6.36, 11.07], [9.73, 2.12, 10.57], [2.85, 12.55, 11.19], [3.29, 4.37, 11.1], [1.24, 10.13, 8.5], [11.24, 12.32, 13.75], [8.4, 3.92, 8.04], [11.15, 11.52, 3.21], [0.98, 13.92, 7.61], [13.97, 10.34, 11.56], [0.07, 4.63, 2.98], [6.3, 11.7, 2.16], [9.45, 10.42, 7.92], [6.4, 0.54, 3.66], [10.98, 7.61, 12.22], [5.12, 3.15, 6.54], [3.47, 1.29, 13.05], [5.83, 7.77, 14.59], [8.84, 5.32, 14.09], [12.77, 7.81, 8.59], [5.76, 11.61, 13.31], [3.93, 14.11, 6.48], [8.48, 11.93, 4.8], [0.46, 11.26, 4.44], [3.31, 2.25, 3.31], [2.16, 5.33, 5.55], [7.27, 8.1, 1.8], [12.35, 11.83, 6.67], [3.91, 9.38, 4.03], [9.1, 8.91, 12.63], [12.1, 4.71, 10.96], [3.02, 9.72, 1.14], [8.79, 8.6, 4.89], [7.47, 5.38, 6.43], [13.92, 12.82, 1.61], [5.83, 10.2, 9.88], [12.65, 8.23, 4.59], [3.34, 13.33, 4.36], [0.18, 13.83, 12.92], [8.68, 11.95, 11.12], [10.24, 0.82, 3.98], [5.24, 8.15, 5.49], [6.63, 4.28, 2.15], [10.52, 11.04, 9.87], [8.59, 8.28, 8.5], [6.46, 11.68, 5.99], [1.43, 10.27, 14.1], [14.62, 3.03, 12.37], [7.78, 0.42, 7.01], [11.25, 5.68, 6.43], [13.52, 1.99, 5.89], [10.67, 9.78, 1.72], [11.64, 1.79, 7.32], [3.69, 8.64, 7.24], [3.51, 8.57, 12.09], [4.89, 1.21, 9.35], [5.24, 5.69, 3.49], [13.54, 4.84, 0.93], [2.01, 4.25, 7.7], [6.34, 14.27, 10.36], [10.26, 6.04, 10.52], [9.36, 2.96, 4.29], [13.69, 0.21, 4.39], [11.9, 1.37, 0.03]]}}, "density": {"method": "The volume that VASP's r²SCAN+rVV10 gave after the learned potential's quench.", "known_error": "It was about 4% under the measured density in 32 chalcogenide glasses and films.", "g_per_cm3": 3.98}, "thermal_conductivity": {"method": "Calculated by the harmonic theory of Allen and Feldman, in r²SCAN+rVV10 without spin, by our plane-wave PAW DFT code. That relaxed the cell's atoms again at its volume, to 0.003 eV/Å, and found its force constants by perturbation theory, at 300 eV and Γ. They were interpolated to 4×4×4 wavevectors, with the long-ranged forces of the Born charges. A mode's diffusivity sums its couplings to the others by the heat flux, and we gave that sum's delta function a Gaussian's standard deviation of 0.4 meV, which is four spacings of the lower half of the modes. The modes have Bose–Einstein statistics, and the structure is frozen at every temperature. Anharmonicity, the long free paths of sound waves, any electrons' heat and a film's interfaces are left out.", "known_error": "It usually reads low, and it failed its check on changes. For about 35 chalcogenide glasses and films at room temperature, it gave a median of about 0.75 of the measured value, and 0.6 to 1.15 for eight in ten. Most bulk selenides read about 0.7, as did Ge₂Sb₂Te₅, the best-measured film, while one laboratory's films and two Te-rich glasses mostly read high. It followed the changes among bulk Ge–Ga–Se glasses, but among like tellurides it did worse than assuming none. Other temperatures are unchecked, and many such glasses soften or crystallise below 600 K.", "at_300_k_w_per_m_k": 0.137, "along_x_y_and_z_at_300_k_w_per_m_k": [0.137, 0.127, 0.147], "by_temperature_w_per_m_k": {"100 K": 0.123, "150 K": 0.13, "200 K": 0.134, "250 K": 0.136, "300 K": 0.137, "400 K": 0.138, "500 K": 0.139, "600 K": 0.139}}, "dielectric_response": {"method": "Perturbation theory in r²SCAN+rVV10 by our DFT code, on one shifted k-point, with the ions' part from the harmonic modes at Γ. One soft mode can dominate that part in a cell.", "known_error": "These weren't checked against measurements, and defect levels in a quenched cell's gap can inflate them. In 99 chalcogenide cells the electronic constant was a median 6% above that of a method in VASP, and the static one 9%.", "electronic_dielectric_constant": 6.01, "static_dielectric_constant": 7.46, "mean_born_charges_e": {"Ge": 2.33, "S": -1.41, "Se": -0.73}}, "run_times": ["r²SCAN+rVV10 relaxation, perturbation theory with a field and Allen–Feldman sums in our DFT code (100 atoms): 1,080 s on 16 vCPUs (AMD EPYC)."]}